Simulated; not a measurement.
{"formula": "NbW3S8", "space_group": "Pmm2", "property": "Bader charges", "method": {"name": "r²SCAN+rVV10, with Bader's analysis of the density", "program": "our DFT code", "known_error": "In our tests on over 100 crystals, our DFT code's and VASP's mean charges of an element differed by 0.01 e in the median, and by about 0.3 e at most, in perchlorates, where our DFT code's match a calculation with all the electrons."}, "notes": ["Sites are numbered by element in the order of the structure's list, and are given only where an element's atoms differ by 0.05 e or more.", "A Bader charge is not an oxidation state: in a salt it's usually smaller, and in an alloy it also counts how the atoms share the space.", "Our own script averages the atoms' charges, and gives any maximum of the density on a bond between two like atoms of a non-metal or metalloid to those atoms.", "Electrons between the atoms, as in an electride, count as an atom's unless the density has a maximum there.", "The values leave out spin–orbit coupling."], "values": {"mean_charges_e": {"Nb": 1.7, "W": 1.46, "S": -0.76}, "charges_of_unlike_sites_e": {"S1": -0.78, "S2": -0.72, "S3": -0.82, "S4": -0.72}, "mean_basin_volumes_Å3": {"Nb": 11.8, "W": 13.0, "S": 21.2}}, "structure": {"cell": {"a": 3.214, "b": 12.32, "c": 5.574}, "sites": [["Nb", "1a", 0, 0, 0], ["W", "1b", 0, 0.5, 0.3382], ["W", "1c", 0.5, 0, 0.5094], ["W", "1d", 0.5, 0.5, 0.8382], ["S", "2g", 0, 0.1253, 0.3434], ["S", "2g", 0, 0.3746, 0.0049], ["S", "2h", 0.5, 0.1285, 0.8336], ["S", "2h", 0.5, 0.3746, 0.5049]], "relaxed_in": "r²SCAN+rVV10", "starting_structure": "a calculated one from the Materials Project"}, "ground_state": {"method": "r²SCAN+rVV10", "program": "our DFT code", "energy_above_hull_meV_per_atom": 12, "magnetic_order": "none"}, "notes_on_the_results": {"notes": ["The remaining notes are on the crystal's structure and ground state.", "The ground state's Fermi level lies about 0.9 eV below a gap of about 0.5 eV, with 1 hole between them for every 12 atoms."]}, "run_times": {"this_property": ["Our DFT code, r²SCAN+rVV10 single point with Bader charges (12 atoms, 396 k-points): 15 s on 16 vCPUs (AMD EPYC)."]}}